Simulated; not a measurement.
{"formula": "YbNi4Au", "space_group": "F-43m", "property": "surface energy and work function", "of": {"face": "(1 0 0)", "terminations": ["Au, with 2 Ni at 0.86 Å beneath it as cut", "2 Ni, with Yb at 0.86 Å beneath it as cut"]}, "method": {"name": "r²SCAN on a slab", "program": "dft", "known_error": "In our r²SCAN tests on four faces of Fe and Ni, work functions were 0.25 to 1.0 eV too low, and Fe's mean surface energy matched measurement; other magnets' are untested."}, "notes": ["The slab was started in the crystal's magnetic order, and no other was tried at the face.", "Its f electrons can settle in other orbitals than the crystal's, which isn't checked directly. In our tests that moved a metal's surface energy by about 0.1 J/m², and made an oxide's far too high.", "The surface stress is rough: in our test on one face of a metal, it went from 0.8 to 1.9 N/m with the mesh and the thickness.", "The moments are sizes, for each element's outermost atoms, however deep those lie. Each is within a sphere whose radius is about 0.4 of its atom's shortest bond, so a change in that bond at the face changes the value by that alone.", "The cut breaks 25.3 Ni–Au (2.86 Å), 16.9 Ni–Ni (2.45 Å), 16.9 Yb–Ni (2.86 Å) and 8.4 Yb–Au (2.98 Å) bonds per nm², for the two new faces together.", "The slab's two sides differ, so its energy and stress are their means, and any pair of numbers is in the order of the terminations.", "The slab is bare and stoichiometric. A learned potential (PET-OMat) chose its cut and starting positions, from which r²SCAN relaxed it, with its middle held. A reconstruction may have been missed, and no other thickness was tried.", "The values leave out spin–orbit coupling.", "The remaining notes are on the crystal's structure and ground state.", "r²SCAN binds trivalent Yb too weakly, by about 0.6 eV for each Yb atom beyond its usual error, and divalent YbCl₂ by 0.4, in our tests against measurement. It also puts Yb's filled 4f levels too high, which narrows the gap of a compound of divalent Yb or closes it.", "r²SCAN can give a metal moments that are too large, or that the real one lacks, and can choose the wrong order."], "caution": "Some of these results are doubtful; see the notes after them.", "values": {"mean_surface_energy_J_per_m2": 1.97, "work_function_eV": [4.87, 4.31], "mean_tensile_surface_stress_averaged_over_directions_N_per_m": 0.9, "outer_atoms_move_out_from_slab_middle_A": [{"Au": -0.2}, {"Ni": -0.12}], "moment_within_spheres_of_topmost_atoms_μB": [{"Ni": 0.64, "Yb": 0.41}, {"Ni": 0.59, "Yb": 0.34}], "their_moment_within_spheres_in_the_crystal_μB": [{"Ni": 0.49, "Yb": 0.53}, {"Ni": 0.49, "Yb": 0.53}]}, "structure": {"cell": {"a": 6.89}, "sites": [["Yb", "4a", 0, 0, 0], ["Ni", "16e", 0.6244, 0.6244, 0.6244], ["Au", "4c", 0.25, 0.25, 0.25]], "relaxed_in": "r²SCAN", "starting_structure": "a calculated one from the Materials Project", "slab": {"atoms": 18, "thickness_A": 10.3, "surface_cell": {"a": 4.87, "b": 4.87, "gamma": 90.0}}}, "ground_state": {"method": "r²SCAN", "program": "dft", "energy_above_hull_meV_per_atom": 67, "magnetic_order": "ferromagnetic", "kind_of_order_is_decided_in_this_method": false}, "notes_on_the_results": {"notes": ["Those differ slightly, which adds to the error of any difference between the runs, and can by itself fail a check.", "Another cut of this face gives 1.88 J/m².", "The remaining notes are on the crystal's structure and ground state.", "The magnetic order is undecided, since the lowest states are too close to rank with confidence.", "Spin–orbit coupling takes the ground state's density of states at the Fermi level from 1.56 to 1.98 per eV per atom. So large a change may come from a sharp peak, and is then unreliable."]}, "run_times": {"this_property": ["The learned potential PET-OMat, first guess at the structure, which DFT may not use (6 atoms): 9 s on 4 vCPUs (AMD EPYC).", "The learned potential PET-OMat, screening and relaxations of candidate slabs, 3 runs (at most 96 atoms): from 31 s (1 face) to 3.1 min (7 faces) on 16 vCPUs, summing to 4.2 min.", "r²SCAN relaxation in a fixed cell, 3 runs (spin-polarised, cell with vacuum, 5 steps): from 63 s (18 atoms, 64 k-points) to 3.6 min (30 atoms, 48 k-points) on 16 vCPUs (AMD EPYC), summing to 7.7 min.", "r²SCAN single point, 2 runs (18 atoms, 144 k-points, spin-polarised, cell with vacuum): 9.6 to 22 min each on 16 vCPUs (AMD EPYC).", "r²SCAN single point (30 atoms, 96 k-points, spin-polarised, cell with vacuum): 65 min on 32 vCPUs (Intel Xeon).", "r²SCAN single point, 2 runs (6 atoms, spin-polarised): 2.5 min (2,448 k-points) and 3.2 min (2,736 k-points) on 4 vCPUs (AMD EPYC).", "r²SCAN single point, 4 runs (spin-polarised): from 80 s (6 atoms, 2,592 k-points) to 4.3 min (30 atoms, 96 k-points, cell with vacuum) on 16 vCPUs (AMD EPYC), summing to 9.6 min.", "r²SCAN relaxation in a fixed cell (18 atoms, 64 k-points, spin-polarised, cell with vacuum, 5 steps): 41 min on 16 vCPUs (AMD EPYC).", "r²SCAN relaxation in a fixed cell (30 atoms, 48 k-points, spin-polarised, cell with vacuum, 5 steps): 4.6 h on 32 vCPUs (AMD EPYC).", "r²SCAN relaxation in a fixed cell, with its SCF unconverged (30 atoms, 48 k-points, spin-polarised, cell with vacuum): 18 min on 16 vCPUs (AMD EPYC).", "r²SCAN single point, with its SCF unconverged (30 atoms, 96 k-points, spin-polarised, cell with vacuum): 38 min on 16 vCPUs (AMD EPYC).", "Together these used 221 vCPU-hours.", "These runs were for 5 cuts of its faces together."]}}